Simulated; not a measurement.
{"formula": "GaAlAsP", "space_group": "R3m", "property": "piezoelectric response", "method": {"name": "r²SCAN, from the Berry phases and stresses of strained cells, the Born charges and the vibrations at Γ, at 0 K", "program": "dft", "known_error": "In our tests of r²SCAN on three crystals like wurtzite, d₃₃ was 2 to 20% from the measured one, and a soft crystal's coefficients, or those whose electrons' and atoms' parts largely cancel, can be much further off."}, "notes": ["The coefficients are the independent ones of one domain, in Voigt's notation, with x along a and y in the plane of a and b. e is for a held strain, and d for a free crystal.", "The remaining notes are on the crystal's structure and ground state.", "The gap in r²SCAN is typically 20 to 30% too narrow, by our tests."], "caution": "Some of these results are doubtful; see the notes after them.", "structure": {"cell": {"a": 3.937, "c": 19.294}, "sites": [["Ga", "3a", 0, 0, 0], ["Al", "3a", 0, 0, 0.4957], ["As", "3a", 0, 0, 0.8729], ["P", "3a", 0, 0, 0.3728]], "relaxed_in": "r²SCAN", "starting_structure": "a calculated one from the Alexandria database"}, "values": {"largest_longitudinal_e_C_per_m2": 0.14, "largest_longitudinal_d_pC_per_N": 1.1, "largest_shear_d_pC_per_N": 1.9, "size_of_hydrostatic_d_pC_per_N": 0.1, "largest_longitudinal_g_mV_m_per_N": 11.0, "largest_thickness_coupling_k2_percent": 0.1, "largest_shear_thickness_coupling_k2_percent": 0.2, "largest_clamped_film_e31f_C_per_m2": 0.12, "largest_harvesting_figure_GPa": 0.2, "e_C_per_m2": {"e15": -0.07, "e22": -0.1, "e31": -0.07, "e33": 0.12}, "d_pC_per_N": {"d15": -1.0, "d22": -0.8, "d31": -0.5, "d33": 1.0}, "elastic_constants_GPa": {"C11": 156, "C12": 47.2, "C13": 38.3, "C33": 168, "C44": 44.1, "C14": -13.6}}, "ground_state": {"method": "r²SCAN", "program": "dft", "energy_above_hull_meV_per_atom": 32, "magnetic_order": "none"}, "notes_on_the_results": {"notes": ["The longitudinal e is largest in size along (x, y, z) = (0.00, 0.94, 0.34), at −0.14 C/m². Of that, −0.84 comes from the electrons with the atoms held, and +0.70 from the atoms' shifts, to which the vibration at 374 cm⁻¹ (72% Al and 24% As, by kinetic energy) gives +0.45.", "A plate's most nearly longitudinal thickness vibration has a coupling k² of up to 0.1%, with the plate's normal along (x, y, z) = (0.00, 0.94, 0.34). Along it, the static permittivity with the cell held is 11.0, and the stiffness against stretching is 165 GPa. A shear thickness vibration's k² is up to 0.2%, with the normal along a. Its motion is along (x, y, z) = (0.00, 0.82, −0.57), with an e of 0.12 C/m² in size and a stiffness at zero field of 63.7 GPa. The static permittivity along that normal is 11.0.", "In a film that its substrate holds in the plane, the transverse coefficient e₃₁,f, which is the charge on its faces for a stretch in the plane, is up to 0.12 C/m² in size, with the film's normal along (x, y, z) = (0.00, −0.82, 0.58). With that normal, e₃₁,f is −0.12 C/m² for a stretch along (x, y, z) = (1.00, 0.00, 0.00), against +0.11 for one across that. Of the −0.12, −0.73 comes from the electrons with the atoms held, and +0.61 from the atoms' shifts. The harvesting figure e₃₁,f²/ε is up to 0.2 GPa, with the normal along (x, y, z) = (0.00, −0.82, 0.58), where the film's relative permittivity is 11.1.", "In size, the largest longitudinal d is 1.1 pC/N, along (x, y, z) = (0.00, 0.94, 0.33). The largest voltage coefficient g of a plate with electrodes on its faces, which is d over the free crystal's permittivity, both along its normal, is 11.0 mV m/N, along (x, y, z) = (0.00, 0.94, 0.33). The largest shear coefficient of any cut is 1.9 pC/N in size, with the field along a, and the shear in a plane that contains the field. The hydrostatic coefficient, which is the polarisation that an equal pressure on all sides gives, is 0.1 pC/N in size. For a field along the polar axis, in whichever sense gives the larger result, the least of the three principal strain coefficients is −0.5 pC/N. That is no further from zero than its error of 0.8 pC/N, so its sign isn't settled.", "The electrons' and the atoms' parts largely cancel, so e and the figures that follow from it are rough."]}, "run_times": {"this_property": ["r²SCAN DFPT Γ-point phonons, permittivity and Born charges with their ground state (4 atoms, 196 k-points, 784-point k-mesh for the density and further k-points of its own for the field's response): 2.4 min on 4 vCPUs (Intel Xeon).", "r²SCAN single point with Berry-phase polarisation, 5 runs (4 atoms, 9×9×9 k-mesh): 18 to 36 s each on 4 vCPUs (AMD EPYC), summing to 2.5 min.", "Together these used 20 vCPU-minutes."]}}